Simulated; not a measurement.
{"material": "amorphous Ge₂₃Si₁₁Se₄₀S₂₆", "family": "infrared chalcogenide glasses", "design": {"base": "Se", "second": "S", "second_percent": 26, "third": "Si", "third_percent": 11, "fourth": "Ge", "fourth_percent": 23}, "nominal_atomic_percent": {"Ge": 23.0, "S": 26.0, "Se": 40.0, "Si": 11.0}, "method": "One cell of this glass, which learned potentials quenched from the melt and DFT then relaxed. One cell's values scatter about the glass's. The melts were cooled under a load, which was chosen to bring six trial glasses near their measured densities. So fast a quench leaves more disorder than a real glass has, and the composition may really crystallise or unmix. VASP then calculated the cells in r²SCAN+rVV10 at one k-point, without spin. A cell counts as relaxed if no force is over 0.15 eV/Å. A learned potential proposes how the ions follow a strain or a field, and directions in which it slides are pinned. That can leave one cell's modulus a fifth too high. The moduli are Voigt's averages, an upper bound. Neighbours are counted within 0.4 Å of the sum of their covalent radii but not across four-membered rings, and their means are over the atoms. The mean bond length averages each kind of bond's median. The formation energy is from the elements' crystals and molecules, whose runs had their own cutoff and k-meshes, with no correction. The electrons' responses are plain r²SCAN's. The spectrum is of independent electrons on a finer mesh, with the empty bands raised by HSE06's shift. Tauc's line is fitted where α is 100,000 to 400,000 per cm. The index is at 1550 nm, from that spectrum alone. The index leaves out the defects' absorption, below the Tauc gap or under 0.25 eV in r²SCAN. A nearly gapless cell's index can be a fifth from the others'.", "check_against_measurements": {"summary": "Against measurements on chalcogenide films and glasses, this method's mean error, and its root-mean-square error in a change, were: density 3% low and 4% (32 cases, and 1 with no value); Young's modulus 14% low and 20% (32 cases); index 7% high and 11% (18 cases); dielectric constant κ 4% high and 24% (8 cases, and 2 with no value); Tauc gap 22% low and 29% (27 cases). Over amorphous materials of all sorts, they were 1% high and 2% for 50 bond lengths, and 1% high and 13% for 53 coordination numbers. Between like materials the Tauc gap did no better than predicting no change. There were too few cases to judge dielectric constant κ. No formation energy or thermal conductivity was compared.", "properties": {"density": {"bar": "met", "least_change_taken_as_resolved": "10%"}, "Young's modulus": {"bar": "missed, with an error in a change of 20%, against a bar of 13% and 44% for predicting no change", "least_change_taken_as_resolved": "22%"}, "refractive index": {"bar": "missed, with an error in a change of 11%, against a bar of 3.5% and 22% for predicting no change", "least_change_taken_as_resolved": "13%"}, "mean bond length": {"bar": "missed, with an error in a change of 2.7% among films, against a bar of 2% and 22% for predicting no change", "least_change_taken_as_resolved": "4%"}, "mean coordination number": {"bar": "missed, with an error in a change of 13% (15% among films), against a bar of 10% and 69% for predicting no change", "least_change_taken_as_resolved": "17%"}}, "failed": {"Tauc gap, between like materials": "an error in a change of 29%, against a bar of 9% and 24% for predicting no change"}}, "atoms_in_the_cell": {"Ge": 23, "S": 26, "Se": 40, "Si": 11}, "density_g_per_cm3": 3.424, "youngs_modulus_gpa": 17.24, "mean_coordination": 2.68, "mean_bond_length_angstrom": 2.295, "formation_energy_ev_per_atom": -0.31, "static_dielectric_constant": 7.779, "refractive_index": 2.29, "tauc_gap_ev": 1.492, "bulk_modulus_gpa": 13.104, "shear_modulus_gpa": 6.731, "electronic_dielectric_constant": 5.188, "hse06_gap_between_levels_at_gamma_ev": 1.498, "failures": [], "structure_from_the_learned_potential": {"cubic_cell_side_angstrom": 14.197, "positions_angstrom": {"Ge": [[11.968, 1.728, 9.93], [0.528, 9.65, 1.095], [3.739, 5.639, 0.589], [10.619, 13.021, 2.893], [13.166, 3.776, 5.11], [13.429, 1.062, 12.993], [7.677, 4.058, 10.243], [10.907, 5.774, 2.632], [4.747, 2.011, 9.075], [10.82, 2.628, 6.556], [0.124, 6.773, 13.85], [12.958, 9.297, 6.851], [3.112, 8.092, 12.938], [2.136, 1.995, 4.685], [6.029, 6.889, 6.104], [0.901, 1.265, 1.214], [1.929, 9.983, 6.246], [10.837, 8.094, 5.15], [2.485, 10.98, 3.566], [4.458, 4.307, 5.476], [10.474, 4.649, 11.106], [5.095, 10.912, 12.006], [7.827, 9.793, 5.48]], "S": [[9.64, 4.679, 1.121], [7.901, 7.34, 14.05], [9.819, 1.147, 2.226], [3.445, 3.824, 8.816], [5.349, 4.085, 0.766], [4.189, 1.217, 11.08], [4.229, 2.326, 3.772], [12.326, 1.706, 5.161], [6.46, 4.76, 7.143], [6.929, 0.643, 3.598], [2.567, 8.884, 4.394], [2.369, 10.95, 1.391], [12.483, 3.811, 10.576], [2.35, 4.651, 2.025], [9.77, 6.249, 4.471], [8.573, 12.282, 1.947], [8.196, 9.021, 10.89], [1.018, 1.184, 11.634], [12.973, 8.588, 4.725], [9.933, 13.638, 5.151], [9.363, 5.123, 9.22], [4.297, 12.272, 3.92], [0.667, 0.927, 3.416], [0.768, 8.772, 7.709], [0.818, 7.522, 1.722], [11.184, 7.605, 1.364]], "Se": [[4.041, 7.054, 7.495], [8.817, 2.955, 5.357], [2.51, 0.428, 6.431], [13.07, 4.956, 3.056], [3.194, 1.236, 0.582], [2.367, 12.951, 9.166], [9.762, 9.977, 4.196], [10.133, 1.412, 8.486], [12.819, 10.692, 1.514], [3.926, 10.68, 7.307], [10.01, 12.026, 9.891], [8.8, 3.4, 12.223], [6.49, 10.579, 13.867], [3.377, 12.376, 12.731], [12.012, 9.214, 10.394], [11.358, 0.651, 11.953], [1.309, 4.058, 5.521], [10.125, 10.261, 13.392], [5.836, 9.162, 4.336], [12.654, 11.631, 7.332], [0.802, 11.736, 5.071], [10.995, 8.159, 7.524], [0.933, 9.114, 12.865], [4.286, 8.868, 11.056], [7.097, 11.901, 6.269], [13.769, 2.968, 0.179], [13.689, 12.084, 11.108], [7.099, 2.076, 9.064], [5.87, 12.187, 10.165], [5.745, 5.79, 4.018], [2.544, 5.771, 12.694], [13.939, 13.577, 0.378], [4.376, 7.896, 0.765], [11.122, 6.565, 12.328], [5.952, 5.649, 10.619], [4.744, 0.837, 6.988], [13.645, 0.771, 8.541], [12.005, 4.634, 6.976], [7.893, 8.002, 7.073], [6.788, 0.695, 14.139]], "Si": [[12.177, 11.354, 9.559], [9.882, 6.524, 0.057], [4.973, 5.286, 8.59], [3.767, 3.058, 1.779], [0.562, 13.891, 10.196], [8.919, 0.993, 4.215], [5.154, 11.072, 5.439], [3.966, 13.327, 10.75], [7.874, 0.074, 1.703], [10.03, 10.115, 11.126], [8.141, 9.221, 13.034]]}}, "structure_relaxed_by_dft": {"cubic_cell_side_angstrom": 14.254, "positions_angstrom": {"Ge": [[12.024, 1.742, 9.964], [0.511, 9.7, 1.19], [3.735, 5.581, 0.478], [10.489, 13.017, 2.948], [13.282, 3.793, 5.127], [13.486, 1.046, 13.031], [7.713, 4.181, 10.237], [11.046, 5.801, 2.588], [4.751, 2.08, 9.101], [10.921, 2.682, 6.602], [0.101, 6.77, 14.079], [13.014, 9.336, 6.878], [3.057, 8.098, 12.978], [2.188, 2.025, 4.642], [6.026, 6.961, 6.006], [0.863, 1.283, 1.21], [1.951, 10.044, 6.307], [10.909, 8.092, 5.153], [2.515, 11.015, 3.597], [4.496, 4.355, 5.443], [10.546, 4.703, 11.11], [5.088, 10.93, 12.027], [7.905, 9.793, 5.466]], "S": [[9.784, 4.719, 1.058], [8.019, 7.383, 14.068], [9.671, 1.068, 2.342], [3.465, 3.902, 8.871], [5.338, 4.003, 0.63], [4.225, 1.21, 11.097], [4.275, 2.364, 3.725], [12.407, 1.727, 5.2], [6.466, 4.785, 7.092], [6.913, 0.571, 3.988], [2.605, 8.925, 4.463], [2.39, 10.983, 1.416], [12.556, 3.828, 10.624], [2.338, 4.562, 1.907], [9.877, 6.241, 4.425], [8.38, 12.282, 2.133], [8.261, 9.108, 10.914], [1.037, 1.151, 11.677], [13.067, 8.557, 4.775], [10.05, 13.691, 5.279], [9.434, 5.216, 9.226], [4.348, 12.298, 3.954], [0.638, 0.982, 3.437], [0.769, 8.868, 7.794], [0.845, 7.579, 1.839], [11.3, 7.66, 1.33]], "Se": [[4.024, 7.06, 7.399], [8.883, 2.968, 5.45], [2.555, 0.452, 6.395], [13.2, 4.975, 3.061], [3.172, 1.089, 0.649], [2.387, 13.031, 9.158], [9.826, 9.966, 4.151], [10.172, 1.516, 8.537], [12.9, 10.769, 1.718], [3.978, 10.719, 7.354], [10.092, 12.108, 9.919], [8.831, 3.503, 12.223], [6.517, 10.6, 13.867], [3.404, 12.441, 12.762], [12.068, 9.268, 10.4], [11.42, 0.645, 11.973], [1.373, 4.085, 5.52], [10.194, 10.334, 13.429], [5.869, 9.169, 4.354], [12.722, 11.683, 7.337], [0.821, 11.776, 5.104], [11.021, 8.206, 7.533], [0.848, 9.091, 12.997], [4.197, 8.918, 11.083], [7.163, 11.897, 6.267], [13.809, 2.986, 0.117], [13.783, 12.116, 11.116], [7.114, 2.171, 9.121], [5.858, 12.204, 10.179], [5.768, 5.784, 3.942], [2.508, 5.785, 12.666], [13.924, 13.64, 0.407], [4.342, 7.851, 0.723], [11.249, 6.597, 12.341], [6.009, 5.805, 10.558], [4.765, 0.909, 7.011], [13.679, 0.753, 8.568], [12.115, 4.695, 6.976], [7.927, 7.972, 7.027], [6.489, 0.74, 0.355]], "Si": [[12.258, 11.407, 9.571], [10.003, 6.576, 0.017], [5.007, 5.34, 8.548], [3.788, 2.993, 1.696], [0.572, 13.949, 10.215], [8.942, 0.955, 4.403], [5.19, 11.097, 5.474], [3.972, 13.384, 10.76], [7.673, 0.029, 2.013], [10.095, 10.193, 11.152], [8.214, 9.267, 13.056]]}}, "run_times": ["melt and quench on a learned NEP in LAMMPS, and an anneal on PET-MAD-S 1.6, 6 runs (100 atoms): 1,067 to 1,987 s each on 4 vCPUs (AMD EPYC).", "r²SCAN+rVV10 relaxation in VASP, 6 runs (100 atoms): 408 to 2,350 s each on 16 vCPUs (AMD EPYC).", "r²SCAN response to a field in VASP, 4 runs (100 atoms): 2,158 to 3,522 s each on 16 vCPUs (AMD EPYC).", "r²SCAN+rVV10 force constants in VASP, 4 runs (100 atoms): 558 to 2,065 s each on 16 vCPUs (AMD EPYC, Intel Xeon).", "r²SCAN+rVV10 elastic constants in VASP, 6 runs (100 atoms): 1,011 to 1,539 s each on 16 vCPUs (AMD EPYC, Intel Xeon).", "HSE06 levels in VASP, 4 runs (100 atoms): 236 to 1,313 s each on 16 vCPUs (AMD EPYC).", "r²SCAN optical spectrum in VASP, 4 runs (100 atoms): 458 to 934 s each on 16 vCPUs (AMD EPYC)."]}